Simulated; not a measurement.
{"formula": "LiCePa2Se4", "space_group": "P2/m", "property": "relaxed structure and formation energy", "method": {"name": "r²SCAN", "program": "dft", "known_error": "On compounds of Pa to Cm in our tests, with or without rVV10, it missed over 50 measured formation enthalpies by 0.07 to 0.08 eV per atom and 147 volumes by 2.2% on average. Its competing phases and elements may have used any of our builds. Put on one zero, their energies agreed within 0.13 meV per atom in nine of ten, but about one magnetic run in fifty ended in another state."}, "notes": ["A learned potential took the relaxation's first steps, and DFT finished it. No distortion of lower symmetry was looked for, except any that an order of spins or orbitals brings, so the crystal may be unstable against one.", "The values with spin–orbit coupling rest on a further run, with no atom moved and the spins started along c. All the others leave it out. With Pa to Cm we haven't tested the coupling's effect on the formation energy against measurement, and it can differ much between functionals and between programs.", "The hull is built from a list of measured and predicted phases of these elements, in the same method. Most of those were relaxed by a learned potential and then loosely by DFT, which in a few left the potential's cell as it was.", "In our tests the cohesive energies of Th to Cm missed by up to 1 eV per atom.", "The states at the Fermi level are averaged over about 0.1 eV.", "A label such as Pa1 counts that element's sites, in the structure's order.", "The formation energy is relative to bcc Li, fcc Ce, tetragonal Pa and trigonal Se.", "Our list of phases has no other structure of this formula, so none was compared.", "Few compounds of Pa have been made, so a missing competing phase is likelier than usual.", "r²SCAN leaves the 4f electron of trivalent Ce at the Fermi level, which can make an insulator a metal. A partly filled 4f shell has several states in r²SCAN, and a calculation can end in one that is up to 0.1 eV per atom above the lowest.", "A partly filled 5f shell has several states in r²SCAN, and a calculation can end in one that is up to 0.1 eV per atom above the lowest, with another gap and another ranking of the magnetic orders. In our tests, r²SCAN's volumes for metals with moments on uranium, plutonium or americium ran from 6% too small to 15% too large.", "Protactinium has no stable isotope, so this crystal is radioactive.", "DFT can miss strong correlation in the 5f bands of protactinium, so the real states at the Fermi level may be quite different.", "r²SCAN can give a metal moments that are too large, or that the real one lacks, and can choose the wrong order.", "The moment on Ce is the spin alone, without the orbital moment, which opposes the spin and is usually larger."], "caution": "Some of these results are doubtful; see the notes after them.", "values": {"formation_energy_eV_per_atom": -1.619, "energy_above_hull_meV_per_atom": 28, "cohesive_energy_eV_per_atom": 5.17, "band_gap_eV": 0.0, "states_at_fermi_level_per_eV_per_atom": 0.53, "unenhanced_sommerfeld_coefficient_mJ_per_K2_per_mol_of_atoms": 1.25, "density_g_per_cm3": 7.75, "volume_Å3_per_atom": 24.78, "magnetic_order": "ferrimagnetic", "kind_of_order_is_decided_in_this_method": true, "net_moment_μB_per_formula_unit": 2.77, "formation_energy_with_spin_orbit_eV_per_atom": -1.606, "band_gap_with_spin_orbit_eV": 0.0, "states_at_fermi_level_with_spin_orbit_per_eV_per_atom": 0.76, "dimensions_of_bonding": 3, "is_polar": false, "nearest_neighbours_Å": {"Li–Se": 2.83, "Pa–Se": 2.91, "Ce–Se": 2.93}, "neighbours": {"Li": "6 Se (2 at 2.83 and 4 at 2.85 Å) [LiSe₆ octahedron, angles 85 to 95°]", "Ce": "6 Se (2 at 2.93 and 4 at 2.94 Å) [CeSe₆ octahedron, angles 86 to 94°]", "Pa1": "6 Se (4 at 2.91 and 2 at 2.92 Å) [PaSe₆ octahedron, angles 82 to 98°]", "Pa2": "6 Se (4 at 3.00 and 2 at 3.01 Å) [PaSe₆ octahedron, angles 84 to 96°]", "Se1": "1 Li at 2.83 Å, 3 Pa (2 at 2.91 and 1 at 3.01 Å) and 2 Ce at 2.94 Å", "Se2": "2 Li at 2.85 Å, 3 Pa (1 at 2.92 and 2 at 3.00 Å) and 1 Ce at 2.93 Å"}, "shortest_distances_of_other_pairs_Å": {"Li–Ce": 3.97, "Pa–Pa": 3.97, "Li–Li": 3.99, "Ce–Ce": 3.99}, "lowest_mixture_of_other_formulas": [{"formula": "PaSe", "space_group": "C2/m", "share_of_atoms": 0.333, "formation_energy_eV_per_atom": -1.359, "structure_is_by_analogy": true}, {"formula": "LiCe3Se4", "space_group": "Pm-3m", "share_of_atoms": 0.333, "formation_energy_eV_per_atom": -2.049, "structure_is_from": "Alexandria"}, {"formula": "Pa2Se3", "space_group": "Pnma", "share_of_atoms": 0.208, "formation_energy_eV_per_atom": -1.596, "structure_is_by_analogy": true}, {"formula": "Li2Se", "space_group": "Fm-3m", "share_of_atoms": 0.125, "formation_energy_eV_per_atom": -1.429, "structure_is_from": "the Materials Project"}], "energy_above_that_mixture_meV_per_atom": 28}, "structure": {"cell": {"a": 6.867, "b": 3.993, "c": 7.59, "beta": 107.75}, "sites": [["Li", "1a", 0, 0, 0], ["Ce", "1e", 0.5, 0.5, 0], ["Pa", "1f", 0, 0.5, 0.5], ["Pa", "1g", 0.5, 0, 0.5], ["Se", "2m", 0.2393, 0, 0.7548], ["Se", "2n", 0.2368, 0.5, 0.2399]], "relaxed_in": "r²SCAN", "before_relaxation": {"source": "a calculated one from the Alexandria database", "space_group": "P2/m", "cell": {"a": 6.963, "b": 4.016, "c": 7.245, "beta": 108.65}, "sites": [["Li", "1a", 0, 0, 0], ["Ce", "1e", 0.5, 0.5, 0], ["Pa", "1f", 0, 0.5, 0.5], ["Pa", "1g", 0.5, 0, 0.5], ["Se", "2m", 0.2379, 0, 0.7541], ["Se", "2n", 0.2358, 0.5, 0.2412]]}}, "notes_on_the_results": {"notes": ["Through its 6 Se, Li shares edges with 2 Li, 4 Ce and 6 Pa, and corners with 6 Pa. Through its 6 Se, Ce shares edges with 4 Li, 2 Ce and 6 Pa, and corners with 6 Pa. Through its 6 Se, Pa1 shares edges with 4 Li, 2 Ce and 6 Pa, and corners with 6 Ce. Through its 6 Se, Pa2 shares edges with 2 Li, 4 Ce and 6 Pa, and corners with 6 Li.", "The moments on protactinium are the spins alone, without the orbital moment, which opposes the spin and is usually as large or larger. The real moments on protactinium, and their order, may be quite different, and in many such metals they vanish.", "Spin–orbit coupling's change in the states at the Fermi level is so large that it may come from a sharp peak in the density of states, and is then unreliable."]}, "run_times": {"relaxation_and_ground_state": ["The learned potential PET-MAD, first guess at the structure, which DFT may not use (8 atoms): 11 s on 4 vCPUs (AMD EPYC).", "r²SCAN single point, 8 runs (8 atoms, spin-polarised): from 4.1 min (50 k-points) to 14 min (180 k-points, light settings) on 4 vCPUs (Intel Xeon), summing to 86 min.", "r²SCAN single point, 12 runs (spin-polarised): from 39 s (16 atoms, 84 k-points, light settings) to 24 min (16 atoms, 240 k-points) on 16 vCPUs, summing to 60 min.", "r²SCAN relaxation, with its SCF unconverged (8 atoms, 200 k-points, spin-polarised, 1 step): 4.3 min on 16 vCPUs (Intel Xeon).", "r²SCAN relaxation, 2 runs (spin-polarised): 7.3 min (8 atoms, 200 k-points, 8 steps) and 15 min (16 atoms, 240 k-points, 7 steps) on 16 vCPUs (AMD EPYC).", "r²SCAN relaxation (16 atoms, 240 k-points, spin-polarised, 9 steps): 2.3 h on 32 vCPUs (Intel Xeon).", "r²SCAN single point (8 atoms, 168 k-points, light settings): 18 s on 4 vCPUs (Intel Xeon).", "r²SCAN single point, 4 runs (16 atoms, 84 k-points, spin-polarised, light settings): 25 to 73 s each on 16 vCPUs, summing to 2.8 min.", "r²SCAN single point with band energies (8 atoms, 480 k-points, bands at 314 k-points, spin-polarised): 11 min on 16 vCPUs (Intel Xeon).", "r²SCAN single point with density of states (8 atoms, 96 k-points, 768-point k-mesh for the density of states, spin-polarised): 65 s on 16 vCPUs (AMD EPYC).", "r²SCAN+SOC single point with density of states (8 atoms, 96 k-points, 768-point k-mesh for the density of states): 14 min on 16 vCPUs (Intel Xeon).", "Together these used 109 vCPU-hours."]}}